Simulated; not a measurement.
{"material": "amorphous Ta₀.₉Al₀.₁O₂.₄ on monolayer WSe₂", "family": "amorphous insulators on monolayer channels", "design": {"channel": "WSe2", "host": "Ta", "guest": "Al", "share": 0.1, "nitrogen": 0}, "what": "one periodic stack of amorphous Ta₀.₉Al₀.₁O₂.₄ and monolayer WSe₂, with two interfaces", "formula": "Al3Ta31W12H8O86Se24", "method": "A stack is periodic, with one perfect trigonal prismatic sheet of 12 formula units between the two faces of a film of the insulator. The film was melted and quenched alone by the learned potential PET-MAD, with every mass set to 25 u, and four hydrogens on each face, which extra anions balance (two H₂O in an oxide). Restraints kept it within 21 Å, the anions apart, and each hydrogen on an anion near its face. That potential, with D3's dispersion, laid the sheet on the film and set the stack's height. Then r²SCAN+rVV10 relaxed its atoms for up to about eight steps at Γ, and r²SCAN at one other k-point lined up the sheet and the film's middle by the potentials at their atoms. The insulator's edges are medians over 6 cells of the glass alone, which PET-MAD quenched and r²SCAN relaxed. They are from PBE0 with 1/ε∞ of exact exchange, in one snapshot of PET-MAD's zero-point and 300 K vibrations. The sheet is cut from the 2H crystal, as r²SCAN+rVV10 relaxes that. Its edges are the free sheet's in HSE06, each moved as spin–orbit coupling moves r²SCAN's. The code is our DFT code, but for the crystal, the spin–orbit shifts and the glass's ε∞, which are VASP's.", "check_against_measurements": {"summary": "This method failed its check, against 20 barriers for holes by photoemission on MoS₂ and WS₂ of one or more layers. A change of insulator was 1.31 eV off (root mean square), where 0.5 was allowed and predicting no change gives 1.28. The values were 1.0 eV off, and the worst, one each of TiO₂ and ZnO, 2.5 eV. Three changes of channel on silica were 0.95 eV off, against 0.57. Six conduction edges by internal photoemission were from 0.4 eV too low to 1.4 eV too high. These figures are from before hydrogen was tethered to the anions in the melt. The channel's gap, which the barrier for electrons subtracts, is unchecked, as are the density, the permittivity and the bonds.", "properties": {}}, "caveats": ["The barriers rest on the dipoles of the film's faces, which the potential and the assumed amount of hydrogen set, and the standard errors leave that out. The potential feels no long-range field, and nothing keeps a film unpolarised. So a stack's barriers are for the film's middle, between faces whose own can differ by 2 eV. An insulator that is grown on a sheet may meet it quite differently, and its screening of the sheet's gap isn't included.", "A stack has a gap if r²SCAN gives it over 0.3 eV at its one k-point. The others are averaged in, and the mean is unsound if they are the majority.", "By our own rule, a cell is partly crystallised if its cations' strongest Bragg peak is over half a perfect crystal's. Glassy ones have 0.15 to 0.4 of it, and some lie between.", "The hybrid's gaps of these glasses can miss those of real films by about 2 eV either way. Silica's is 9.9 eV against a measured 8.9 (Afanas'ev and Stesmans, 2000).", "The quick quench leaves defects in some films, such as molecules of water, or silicon with under four anions."], "this_stack": {"electron_barrier_ev": 0.558, "hole_barrier_ev": 3.427, "r2scan_gap_at_one_k_point_ev": 2.102}, "mean_of_all_stacks": {"electron_barrier_ev": 0.254, "hole_barrier_ev": 3.731, "percent_with_a_gap": 100.0}, "partly_crystallised": false, "strongest_bragg_peak_of_the_cations": 0.227, "closest_pair_across_without_hydrogen": {"atoms": "Se–O", "angstrom": 3.08}, "hydrogens_on_no_anion": 0, "oxygens_with_two_or_more_hydrogens": 0, "quench_ps": 13.8, "structure_from_learned_potential": {"lattice_angstrom": [[11.424, 0.0, 0.0], [-5.712, 9.894, 0.0], [0.0, 0.0, 27.046]], "sites_fractional": [["W", 0.1897, 0.678, 0.0471], ["Se", 0.8574, 0.3434, 0.9877], ["Se", 0.856, 0.3444, 0.1093], ["W", 0.3562, 0.0106, 0.0469], ["Se", 0.022, 0.6767, 0.9857], ["Se", 0.0232, 0.6782, 0.1089], ["W", 0.1902, 0.1774, 0.047], ["Se", 0.8568, 0.8452, 0.9854], ["Se", 0.8569, 0.8445, 0.1088], ["W", 0.3569, 0.5118, 0.0467], ["Se", 0.0226, 0.1783, 0.9866], ["Se", 0.0238, 0.1769, 0.109], ["W", 0.5229, 0.8445, 0.0468], ["Se", 0.1885, 0.5102, 0.9859], ["Se", 0.1914, 0.5128, 0.1086], ["W", 0.5239, 0.3444, 0.0466], ["Se", 0.1894, 0.0109, 0.9854], ["Se", 0.1898, 0.0109, 0.1085], ["W", 0.6901, 0.6792, 0.0472], ["Se", 0.3566, 0.3443, 0.9852], ["Se", 0.3585, 0.3449, 0.1072], ["W", 0.856, 0.0103, 0.0475], ["Se", 0.5235, 0.6782, 0.9852], ["Se", 0.5229, 0.6784, 0.108], ["W", 0.6887, 0.1762, 0.0479], ["Se", 0.356, 0.8441, 0.9851], ["Se", 0.3564, 0.8445, 0.1085], ["W", 0.8563, 0.5118, 0.0477], ["Se", 0.5242, 0.1774, 0.9855], ["Se", 0.5219, 0.1775, 0.1086], ["W", 0.0228, 0.8442, 0.0471], ["Se", 0.6907, 0.5128, 0.9862], ["Se", 0.6889, 0.5115, 0.1086], ["W", 0.0243, 0.3447, 0.0483], ["Se", 0.6903, 0.0117, 0.9859], ["Se", 0.6889, 0.0096, 0.109], ["Ta", 0.8005, 0.5158, 0.6125], ["O", 0.7015, 0.0895, 0.6061], ["O", 0.9492, 0.6776, 0.745], ["Ta", 0.8982, 0.6266, 0.5054], ["Ta", 0.8028, 0.5205, 0.7784], ["O", 0.4235, 0.4874, 0.3056], ["Ta", 0.3508, 0.9643, 0.7638], ["Ta", 0.2978, 0.6625, 0.7001], ["O", 0.5827, 0.7878, 0.3089], ["O", 0.977, 0.5866, 0.5703], ["Ta", 0.6171, 0.1883, 0.5105], ["O", 0.2244, 0.6365, 0.7745], ["Ta", 0.9495, 0.0413, 0.6788], ["O", 0.986, 0.9656, 0.2662], ["O", 0.5895, 0.8356, 0.5666], ["O", 0.6536, 0.6687, 0.3812], ["Ta", 0.5512, 0.8406, 0.4968], ["O", 0.7249, 0.5671, 0.8242], ["O", 0.6486, 0.0454, 0.4988], ["O", 0.1291, 0.7193, 0.398], ["O", 0.4781, 0.5992, 0.2209], ["O", 0.196, 0.9905, 0.3305], ["O", 0.962, 0.5497, 0.8241], ["O", 0.3836, 0.1542, 0.3974], ["O", 0.2512, 0.3646, 0.2013], ["O", 0.2534, 0.271, 0.8043], ["O", 0.3843, 0.5361, 0.7726], ["O", 0.7591, 0.9381, 0.8714], ["O", 0.9768, 0.5177, 0.4766], ["O", 0.671, 0.8467, 0.4503], ["O", 0.5971, 0.18, 0.3398], ["O", 0.7318, 0.1546, 0.8632], ["O", 0.3889, 0.3597, 0.7055], ["O", 0.6653, 0.2549, 0.4385], ["O", 0.0165, 0.9557, 0.6424], ["Ta", 0.3167, 0.7777, 0.4082], ["O", 0.4639, 0.9549, 0.6428], ["O", 0.9325, 0.9106, 0.7303], ["O", 0.9518, 0.1892, 0.6399], ["O", 0.7529, 0.9332, 0.6649], ["O", 0.425, 0.2403, 0.2966], ["O", 0.773, 0.3373, 0.7913], ["O", 0.4613, 0.0662, 0.5506], ["O", 0.4624, 0.7313, 0.6633], ["O", 0.4455, 0.6521, 0.4906], ["O", 0.2239, 0.475, 0.6982], ["O", 0.7478, 0.3098, 0.5526], ["O", 0.1429, 0.3405, 0.2887], ["Al", 0.5208, 0.4067, 0.3141], ["O", 0.179, 0.67, 0.6566], ["O", 0.5007, 0.2636, 0.4974], ["O", 0.4186, 0.6894, 0.394], ["O", 0.8686, 0.2172, 0.3278], ["O", 0.0063, 0.3554, 0.8756], ["O", 0.2846, 0.4707, 0.8692], ["O", 0.2246, 0.6778, 0.8637], ["Ta", 0.3414, 0.5092, 0.4408], ["Ta", 0.8622, 0.2577, 0.6025], ["O", 0.9449, 0.3209, 0.4101], ["Ta", 0.658, 0.8392, 0.3766], ["O", 0.4025, 0.8587, 0.4679], ["O", 0.4491, 0.4273, 0.4413], ["Ta", 0.0186, 0.5223, 0.3983], ["Ta", 0.2968, 0.4785, 0.2577], ["O", 0.1947, 0.8583, 0.8021], ["O", 0.0128, 0.7974, 0.5056], ["O", 0.2207, 0.3861, 0.3933], ["Ta", 0.6155, 0.6772, 0.2667], ["O", 0.7613, 0.7961, 0.2294], ["Ta", 0.74, 0.1969, 0.3759], ["O", 0.8635, 0.3934, 0.6405], ["O", 0.1989, 0.8648, 0.5941], ["O", 0.6018, 0.4163, 0.3714], ["Ta", 0.7774, 0.6051, 0.374], ["O", 0.3892, 0.1681, 0.6404], ["Ta", 0.2345, 0.3441, 0.7425], ["Ta", 0.3649, 0.0148, 0.6086], ["O", 0.7594, 0.4126, 0.8954], ["Ta", 0.5071, 0.3014, 0.6934], ["Ta", 0.0139, 0.9586, 0.3298], ["O", 0.2549, 0.6173, 0.2527], ["O", 0.5067, 0.7758, 0.837], ["O", 0.105, 0.4981, 0.3464], ["O", 0.6594, 0.4293, 0.7303], ["O", 0.3879, 0.8479, 0.7304], ["O", 0.8899, 0.6712, 0.6502], ["O", 0.2202, 0.6299, 0.5543], ["O", 0.6732, 0.5559, 0.293], ["Ta", 0.1165, 0.4894, 0.5123], ["Ta", 0.5979, 0.8992, 0.6307], ["O", 0.2218, 0.4108, 0.4956], ["Ta", 0.3482, 0.6184, 0.8236], ["O", 0.9215, 0.7617, 0.3475], ["O", 0.6656, 0.0161, 0.388], ["O", 0.1932, 0.9138, 0.7066], ["Ta", 0.5098, 0.3014, 0.429], ["Al", 0.1412, 0.6918, 0.5948], ["O", 0.7536, 0.5735, 0.5534], ["O", 0.6252, 0.399, 0.6361], ["O", 0.2003, 0.578, 0.4448], ["Ta", 0.1299, 0.3005, 0.8456], ["O", 0.4461, 0.1469, 0.7354], ["O", 0.0281, 0.1227, 0.8692], ["Ta", 0.0096, 0.8205, 0.6979], ["O", 0.4775, 0.9972, 0.8141], ["O", 0.8046, 0.6053, 0.4424], ["O", 0.1038, 0.1816, 0.7123], ["O", 0.8561, 0.484, 0.3669], ["O", 0.3972, 0.9898, 0.2663], ["Ta", 0.8428, 0.3423, 0.854], ["O", 0.3855, 0.9184, 0.3639], ["O", 0.8307, 0.9233, 0.3565], ["O", 0.7158, 0.0056, 0.7715], ["Ta", 0.3875, 0.074, 0.3261], ["Ta", 0.6399, 0.9799, 0.8291], ["O", 0.0882, 0.3464, 0.7847], ["Al", 0.1245, 0.6847, 0.8132], ["Ta", 0.0577, 0.2966, 0.3526], ["O", 0.9933, 0.3373, 0.5505], ["O", 0.0616, 0.1339, 0.3571], ["H", 0.4198, 0.0363, 0.2351], ["H", 0.3012, 0.7125, 0.2586], ["H", 0.8561, 0.869, 0.2399], ["H", 0.1736, 0.2751, 0.2043], ["H", 0.2492, 0.7253, 0.8947], ["H", 0.7486, 0.8497, 0.8668], ["H", 0.9302, 0.0543, 0.8717], ["H", 0.7352, 0.4742, 0.8785]]}, "structure_after_r2scan": {"lattice_angstrom": [[11.424, 0.0, 0.0], [-5.712, 9.894, 0.0], [0.0, 0.0, 27.046]], "sites_fractional": [["W", 0.24, 0.7219, 0.0451], ["Se", 0.9075, 0.3885, 0.9845], ["Se", 0.906, 0.3889, 0.1071], ["W", 0.4062, 0.0554, 0.045], ["Se", 0.0734, 0.7218, 0.9832], ["Se", 0.0734, 0.7225, 0.1068], ["W", 0.2407, 0.2224, 0.045], ["Se", 0.9068, 0.8889, 0.9828], ["Se", 0.9066, 0.8887, 0.1066], ["W", 0.4071, 0.556, 0.0449], ["Se", 0.0739, 0.2239, 0.9839], ["Se", 0.0719, 0.2203, 0.1061], ["W", 0.5736, 0.8886, 0.0448], ["Se", 0.2396, 0.5553, 0.9833], ["Se", 0.2415, 0.5566, 0.1072], ["W", 0.5739, 0.389, 0.0444], ["Se", 0.24, 0.0558, 0.983], ["Se", 0.2397, 0.0554, 0.1068], ["W", 0.74, 0.7224, 0.0448], ["Se", 0.4065, 0.389, 0.9828], ["Se", 0.4086, 0.3897, 0.1062], ["W", 0.9057, 0.0546, 0.0446], ["Se", 0.5734, 0.7222, 0.9828], ["Se", 0.5737, 0.7223, 0.1067], ["W", 0.7394, 0.2213, 0.0452], ["Se", 0.4066, 0.8887, 0.9832], ["Se", 0.407, 0.8888, 0.1066], ["W", 0.9064, 0.5558, 0.0451], ["Se", 0.5728, 0.2211, 0.9831], ["Se", 0.5729, 0.2224, 0.1066], ["W", 0.0735, 0.8891, 0.0448], ["Se", 0.7406, 0.5564, 0.9831], ["Se", 0.7394, 0.5557, 0.1067], ["W", 0.0741, 0.3899, 0.0458], ["Se", 0.7396, 0.0555, 0.9829], ["Se", 0.7397, 0.0546, 0.1067], ["Ta", 0.7809, 0.504, 0.6143], ["O", 0.6751, 0.0774, 0.6094], ["O", 0.9718, 0.6867, 0.7467], ["Ta", 0.8762, 0.6068, 0.5068], ["Ta", 0.7959, 0.5209, 0.7701], ["O", 0.4064, 0.468, 0.3046], ["Ta", 0.3863, 0.9648, 0.7536], ["Ta", 0.264, 0.6246, 0.6971], ["O", 0.5743, 0.7713, 0.3167], ["O", 0.9536, 0.5706, 0.5736], ["Ta", 0.5847, 0.1619, 0.5244], ["O", 0.1783, 0.6205, 0.7613], ["Ta", 0.8953, 0.0168, 0.6976], ["O", 0.9631, 0.9415, 0.2727], ["O", 0.5611, 0.8234, 0.5704], ["O", 0.6381, 0.6491, 0.3897], ["Ta", 0.5248, 0.8197, 0.5013], ["O", 0.7182, 0.5593, 0.8176], ["O", 0.6145, 0.0234, 0.5032], ["O", 0.1051, 0.6937, 0.4054], ["O", 0.4554, 0.6019, 0.2262], ["O", 0.1782, 0.9646, 0.3345], ["O", 0.9583, 0.5562, 0.8221], ["O", 0.3642, 0.1307, 0.4019], ["O", 0.2444, 0.3455, 0.2016], ["O", 0.2664, 0.3062, 0.7988], ["O", 0.3534, 0.5556, 0.7525], ["O", 0.7823, 0.9375, 0.8569], ["O", 0.9554, 0.4938, 0.482], ["O", 0.6534, 0.8284, 0.4583], ["O", 0.5792, 0.1559, 0.3469], ["O", 0.7749, 0.1644, 0.8439], ["O", 0.367, 0.3527, 0.7029], ["O", 0.6467, 0.237, 0.4457], ["O", 0.9623, 0.9389, 0.6509], ["Ta", 0.2933, 0.75, 0.4136], ["O", 0.4432, 0.9534, 0.6612], ["O", 0.9224, 0.888, 0.7391], ["O", 0.9046, 0.1676, 0.6572], ["O", 0.7082, 0.9012, 0.6685], ["O", 0.4069, 0.216, 0.3019], ["O", 0.7775, 0.3474, 0.7829], ["O", 0.4463, 0.048, 0.5697], ["O", 0.4228, 0.7115, 0.6562], ["O", 0.4255, 0.6289, 0.4965], ["O", 0.1777, 0.4375, 0.6847], ["O", 0.7265, 0.3005, 0.5601], ["O", 0.1281, 0.3254, 0.2926], ["Al", 0.4967, 0.3832, 0.3188], ["O", 0.1497, 0.6566, 0.657], ["O", 0.4665, 0.2236, 0.5031], ["O", 0.4017, 0.6676, 0.4009], ["O", 0.8533, 0.2007, 0.3356], ["O", 0.0257, 0.3853, 0.8748], ["O", 0.3022, 0.5195, 0.853], ["O", 0.2327, 0.7166, 0.8442], ["Ta", 0.3242, 0.4845, 0.4478], ["Ta", 0.8394, 0.2437, 0.6116], ["O", 0.9345, 0.3025, 0.4178], ["Ta", 0.6461, 0.8215, 0.3849], ["O", 0.3709, 0.83, 0.4741], ["O", 0.43, 0.4007, 0.4493], ["Ta", 0.9954, 0.4976, 0.4035], ["Ta", 0.2754, 0.458, 0.2564], ["O", 0.2205, 0.8831, 0.7844], ["O", 0.9905, 0.7773, 0.5045], ["O", 0.2088, 0.3677, 0.3969], ["Ta", 0.5918, 0.6563, 0.2724], ["O", 0.7418, 0.7669, 0.2355], ["Ta", 0.7234, 0.1792, 0.3837], ["O", 0.8367, 0.3826, 0.6473], ["O", 0.1839, 0.8488, 0.59], ["O", 0.5744, 0.3906, 0.3764], ["Ta", 0.753, 0.5778, 0.3748], ["O", 0.3579, 0.1649, 0.6387], ["Ta", 0.2067, 0.3326, 0.7356], ["Ta", 0.3244, 0.9923, 0.6247], ["O", 0.7559, 0.3896, 0.8901], ["Ta", 0.4898, 0.3, 0.6878], ["Ta", 0.9974, 0.9359, 0.3354], ["O", 0.2129, 0.5813, 0.25], ["O", 0.5304, 0.7957, 0.8213], ["O", 0.0864, 0.4793, 0.3518], ["O", 0.649, 0.4356, 0.7229], ["O", 0.3955, 0.8088, 0.7398], ["O", 0.8671, 0.6591, 0.6551], ["O", 0.1936, 0.6019, 0.5564], ["O", 0.6529, 0.5347, 0.3007], ["Ta", 0.0903, 0.458, 0.5163], ["Ta", 0.5635, 0.8867, 0.6342], ["O", 0.199, 0.3821, 0.5005], ["Ta", 0.3532, 0.6592, 0.8072], ["O", 0.8995, 0.7357, 0.3509], ["O", 0.652, 0.9984, 0.3959], ["O", 0.1881, 0.9169, 0.6859], ["Ta", 0.492, 0.2739, 0.4347], ["Al", 0.1215, 0.6759, 0.5945], ["O", 0.7371, 0.5663, 0.5557], ["O", 0.5973, 0.3884, 0.63], ["O", 0.1794, 0.5503, 0.4498], ["Ta", 0.1449, 0.331, 0.8423], ["O", 0.4556, 0.1466, 0.7259], ["O", 0.0571, 0.1542, 0.8673], ["Ta", 0.9984, 0.8202, 0.6931], ["O", 0.5213, 0.0174, 0.8005], ["O", 0.7822, 0.5736, 0.4443], ["O", 0.0748, 0.1573, 0.7188], ["O", 0.8321, 0.4541, 0.3705], ["O", 0.3864, 0.9693, 0.2721], ["Ta", 0.8653, 0.3634, 0.8451], ["O", 0.3651, 0.8952, 0.3711], ["O", 0.8209, 0.9045, 0.368], ["O", 0.7734, 0.0181, 0.7553], ["Ta", 0.3702, 0.0503, 0.3313], ["Ta", 0.6829, 0.9926, 0.8136], ["O", 0.0694, 0.3411, 0.7828], ["Al", 0.1038, 0.6999, 0.7948], ["Ta", 0.0456, 0.2789, 0.3568], ["O", 0.9701, 0.3129, 0.5597], ["O", 0.0491, 0.1161, 0.3595], ["H", 0.4282, 0.015, 0.2418], ["H", 0.2625, 0.6785, 0.2474], ["H", 0.8355, 0.8414, 0.2455], ["H", 0.1665, 0.2559, 0.1987], ["H", 0.2243, 0.7138, 0.8798], ["H", 0.7598, 0.8443, 0.86], ["H", 0.9659, 0.0751, 0.8679], ["H", 0.7187, 0.445, 0.8779]]}, "definitions": "The barrier for holes is the channel's valence edge less the insulator's, and that for electrons is the insulator's conduction edge less the channel's. By our own rule, the glass's valence edge passes over one filled level for every 20 anions, which in oxides usually puts it 0.2 to 0.7 eV under the highest, and with nitrogen can put it further. Its conduction edge passes over up to as many empty levels that are spread over fewer than ten atoms.", "run_times": ["r²SCAN and HSE06 on the channel in our DFT code, 2 runs (3 to 12 atoms): 24 to 45 s each on 16 vCPUs (AMD EPYC, Intel Xeon).", "melt, quench and vibrations of the glass with PET-MAD, 6 runs (102 atoms): 797 to 1,451 s each on 4 vCPUs (AMD EPYC, Intel Xeon).", "r²SCAN relaxation of the glass in our DFT code, 6 runs (102 atoms): 92 to 294 s each on 16 vCPUs (AMD EPYC).", "levels of the glass in our DFT code, once with HSE06 and twice with dielectric-dependent PBE0, 6 runs (102 atoms): 207 to 438 s each on 16 vCPUs (AMD EPYC, Intel Xeon).", "melt and quench of the film with PET-MAD, 16 runs (128 atoms): 969 to 3,145 s each on 4 vCPUs (AMD EPYC, Intel Xeon).", "relaxation of the sheet on the film with PET-MAD and D3, 16 runs (164 atoms): 273 to 1,157 s each on 4 vCPUs (AMD EPYC, Intel Xeon).", "r²SCAN+rVV10 relaxation of the stack in our DFT code, 16 runs (164 atoms): 77 to 345 s each on 16 vCPUs (AMD EPYC, Intel Xeon)."]}